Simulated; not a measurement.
{"material": "a (001) superlattice of rock-salt MgO and BeO, with 2 and 1 planes of cations in turn, stress-free", "wanted": "its energy against competing phases", "series": ["a (001) superlattice of rock-salt MgO and BeO, stress-free: the number of planes of each changes", "a (001) superlattice of rock-salt MgO and another oxide, with 2 and 1 planes of cations in turn, stress-free: that oxide changes", "a (hkl) superlattice of rock-salt MgO and BeO, with 2 and 1 planes of cations in turn, stress-free: the layers' plane changes"], "method": "Plane-wave PAW DFT in VASP 6.6.1 (a patched build, r10 and r13), at 0 K and without spin, in a neutral periodic cell, Mg₈Be₄O₁₂. It has a cutoff of 600 eV, mostly the GW potentials, a correction for Pulay stress, and 9 k-points, moved a quarter of a step off Γ. The learned potential PET-MAD searched for distortions from 34 shaken starts, and PBEsol relaxed its lowest 3 minima and went on from the lowest. Each functional relaxed the atoms and the lattice itself, and went on downhill wherever a vibration at Γ was unstable, alone or with a strain, whose stiffness was taken from the learned potential. So only distortions with this cell's period were tried. PBEsol then relaxed the cell again from the lowest minimum of at least eight more searches, each four times as long as the first and from another seed. The other functionals relaxed PBEsol's lowest too, and each kept its own lowest. Since the functionals then had different forms of the rock-salt cell, r²SCAN+rVV10, PBEsol and the LDA each relaxed another functional's form too. That gave no minimum of this phase over 0.5 meV per formula unit below the one that each functional already had, which may be such a form itself. Lower forms may remain. Each other phase has its own search and relaxations, in a cell and on a k-mesh of its own. The wurtzite cell had no test of its vibrations in DFT. HSE06's energies are for the r²SCAN+rVV10 structures, as PBEsol's on a fine k-mesh plus the hybrid's change from it on a coarse one.", "definitions": "A formula unit is that of the undoped host, MgO, with its share of any added or missing atoms. Energies have no zero-point or thermal part, and no surfaces. A cell's framework is the bonds of the cations on Mg's sites, up to 1.3 times each one's mean length. The cell counts as its phase while it keeps most of the ideal framework's bonds, gains few others, and keeps roughly its shape, so it may be tilted, distorted, or rebuilt around a dopant. Coordinations are Hoppe's effective ones. Wurtzite includes its flattened form, in which each atom has five bonds. Other compounds of these elements, which weren't tried, may lie lower.", "known_errors": ["Against measurements, where the first method is judged by marks that were set beforehand.", "Whether (Be,Mg)O films grow as rock salt or as wurtzite, in r²SCAN+rVV10, PBEsol, the LDA and HSE06: it's right in 2, 2, 2 and 2 of 2 (mark 100%). That passes.", "No superlattice has a check against measurements.", "No energy of splitting has a check against measurements.", "In four cases, finer k-meshes moved these energies by up to 1.5 meV per formula unit (6% of that difference), and HSE06's by up to 4 meV (1% of that one).", "The learned potential slightly favours polar forms. Of the first 135 cells that were searched again from another seed, two ended lower, by 1 and 4 meV per formula unit. "], "doubts": ["Some of these results are doubtful; see the notes after them."], "a_formula_unit_could_split_into": {"rock-salt MgO": 0.667, "wurtzite BeO": 0.333}, "its energy over the compounds into which it could split, in meV per formula unit": {"r²SCAN+rVV10": 381.6, "PBEsol": 369.1, "LDA": 391.1, "HSE06": 370.0, "methods_agree_on_the_sign": "yes"}, "each_phase_in_r²SCAN+rVV10": {"rock-salt": {"space_group": "Cm", "a_b_c_A": [4.071, 4.071, 4.39], "volume_per_formula_unit_A3": 18.16, "mean_bond_A_and_coordination": {"Mg": [2.059, 5.4], "Be": [1.583, 3.0]}, "framework's_bonds": {"ideal": 72, "lost": 12, "new": 0}, "largest_shift_from_an_ideal_site_A": 0.87, "HSE06_gap_eV": 6.2}, "rock-salt MgO": {"space_group": "Fm-3m", "a_b_c_A": [4.187, 4.187, 4.187], "volume_per_formula_unit_A3": 18.35, "mean_bond_A_and_coordination": {"Mg": [2.093, 6.0]}, "framework's_bonds": {"ideal": 48, "lost": 0, "new": 0}, "largest_shift_from_an_ideal_site_A": 0.0, "HSE06_gap_eV": 6.66}, "wurtzite BeO": {"space_group": "P6_3mc", "a_b_c_A": [2.691, 2.691, 4.37], "volume_per_formula_unit_A3": 13.7, "mean_bond_A_and_coordination": {"Be": [1.645, 4.0]}, "framework's_bonds": {"ideal": 16, "lost": 0, "new": 0}, "largest_shift_from_an_ideal_site_A": 0.03, "HSE06_gap_eV": 9.6}}, "notes_on_the_results": {"doubts": ["The rock-salt cell ends in another form in the LDA than in r²SCAN+rVV10 and PBEsol, so their values are for different structures, in which some distances differ by about 0.9 Å or more, even at one volume.", "From some starts the learned potential relaxed the rock-salt cell into another structure, which it put about 161 meV per formula unit lower, so that cell is probably only metastable.", "The functionals end in different forms of the rock-salt cell, whose framework's bonds number 60 in r²SCAN+rVV10, 60 in PBEsol and 64 in the LDA."]}, "run_times": ["a search with the learned potential PET-MAD, 3 runs (8 to 24 atoms): 26 to 62 s each on 16 vCPUs (AMD EPYC, Intel Xeon).", "PBEsol relaxation in VASP, 14 runs (8 to 24 atoms): 9 to 289 s each on 16 vCPUs (AMD EPYC, Intel Xeon).", "PBEsol forces on displaced atoms in VASP, 7 runs (16 to 24 atoms): 86 to 991 s each on 16 vCPUs (AMD EPYC).", "r²SCAN+rVV10 relaxation in VASP, 5 runs (8 to 24 atoms): 57 to 439 s each on 16 vCPUs (AMD EPYC, Intel Xeon).", "PBEsol permittivity and Born charges by perturbation theory in VASP, 6 runs (16 to 24 atoms): 111 to 287 s each on 16 vCPUs (AMD EPYC, Intel Xeon).", "r²SCAN+rVV10 forces on displaced atoms in VASP, 7 runs (16 to 24 atoms): 274 to 497 s each on 16 vCPUs (AMD EPYC, Intel Xeon).", "r²SCAN+rVV10 relaxation under constant forces in VASP, 4 runs (24 atoms): 278 to 337 s each on 16 vCPUs (AMD EPYC).", "PBEsol relaxation under constant forces in VASP, 4 runs (24 atoms): 73 to 112 s each on 16 vCPUs (AMD EPYC).", "LDA relaxation in VASP, 5 runs (8 to 24 atoms): 5 to 523 s each on 16 vCPUs (AMD EPYC, Intel Xeon).", "LDA forces on displaced atoms in VASP, 9 runs (16 to 24 atoms): 42 to 351 s each on 16 vCPUs (AMD EPYC, Intel Xeon).", "LDA permittivity and Born charges by perturbation theory in VASP (24 atoms): 132 s on 16 vCPUs (Intel Xeon).", "LDA relaxation under constant forces in VASP (24 atoms): 89 s on 16 vCPUs (AMD EPYC).", "a search with the learned potential PET-MAD, 16 runs (24 atoms): 98 to 265 s each on 32 vCPUs (AMD EPYC, Intel Xeon).", "r²SCAN+rVV10 levels on a fine mesh in VASP (24 atoms): 187 s on 16 vCPUs (AMD EPYC).", "PBEsol levels on a fine mesh in VASP, 4 runs (8 to 24 atoms): 25 to 126 s each on 16 vCPUs (AMD EPYC, Intel Xeon).", "LDA levels on a fine mesh in VASP (24 atoms): 102 s on 16 vCPUs (AMD EPYC).", "HSE06 single point in VASP, 3 runs (8 to 24 atoms): 30 to 144 s each on 32 vCPUs (AMD EPYC).", "dielectric-dependent hybrid single point in VASP (24 atoms): 139 s on 32 vCPUs (Intel Xeon).", "a relaxation with the learned potential PET-MAD (24 atoms): 44 s on 8 vCPUs (Intel Xeon)."]}